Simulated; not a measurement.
{"formula": "C12H19N3O2", "space_group": "P-1", "property": "electric field gradients and quadrupole couplings", "method": {"name": "r²SCAN+rVV10", "program": "dft", "known_error": "In our tests on 74 crystals, 83 quadrupole couplings of various elements lay typically 10% from the measured ones, and within 25% four times in five, though small ones can be far off."}, "notes": ["The gradients are for atoms at rest. Vzz is the tensor's principal value of largest size. A coupling is the size of eQVzz/h, for the isotope's tabulated quadrupole moment Q (Stone, IAEA, INDC(NDS)-0833, 2021). A site's number counts its element's sites in the structure's order.", "Our tests had no ²H, and no ¹⁴N in a molecule. Where water or a CH₃, NH₃ or NH₄ group turns, a measured coupling is an average, and can be far smaller.", "The remaining notes are on the crystal's structure and ground state.", "In a crystal of molecules, the gap in r²SCAN+rVV10 was typically 35 to 45% narrower than by G₀W₀ in our tests."], "caution": "Some of these results are doubtful; see the notes after them.", "values": {"sites": {"C1": {"Vzz_1e21_V_per_m2": 1.03, "asymmetry": 0.36}, "C2": {"Vzz_1e21_V_per_m2": 1.76, "asymmetry": 0.2}, "C3": {"Vzz_1e21_V_per_m2": 1.17, "asymmetry": 0.49}, "C4": {"Vzz_1e21_V_per_m2": 1.27, "asymmetry": 0.2}, "C5": {"Vzz_1e21_V_per_m2": 3.61, "asymmetry": 0.89}, "C6": {"Vzz_1e21_V_per_m2": -3.04, "asymmetry": 0.43}, "C7": {"Vzz_1e21_V_per_m2": 2.76, "asymmetry": 0.27}, "C8": {"Vzz_1e21_V_per_m2": 1.28, "asymmetry": 0.2}, "C9": {"Vzz_1e21_V_per_m2": 3.11, "asymmetry": 0.17}, "C10": {"Vzz_1e21_V_per_m2": 1.24, "asymmetry": 0.36}, "C11": {"Vzz_1e21_V_per_m2": 1.36, "asymmetry": 0.31}, "C12": {"Vzz_1e21_V_per_m2": 3.55, "asymmetry": 0.43}, "H1": {"Vzz_1e21_V_per_m2": 2.8, "asymmetry": 0.03, "isotope": "2H", "quadrupole_coupling_size_MHz": 0.193, "highest_NQR_line_MHz": 0.146}, "H2": {"Vzz_1e21_V_per_m2": 2.74, "asymmetry": 0.03, "isotope": "2H", "quadrupole_coupling_size_MHz": 0.19, "highest_NQR_line_MHz": 0.144}, "H3": {"Vzz_1e21_V_per_m2": 2.79, "asymmetry": 0.04, "isotope": "2H", "quadrupole_coupling_size_MHz": 0.193, "highest_NQR_line_MHz": 0.146}, "H4": {"Vzz_1e21_V_per_m2": 2.81, "asymmetry": 0.03, "isotope": "2H", "quadrupole_coupling_size_MHz": 0.194, "highest_NQR_line_MHz": 0.147}, "H5": {"Vzz_1e21_V_per_m2": 2.78, "asymmetry": 0.03, "isotope": "2H", "quadrupole_coupling_size_MHz": 0.192, "highest_NQR_line_MHz": 0.145}, "H6": {"Vzz_1e21_V_per_m2": 2.75, "asymmetry": 0.04, "isotope": "2H", "quadrupole_coupling_size_MHz": 0.19, "highest_NQR_line_MHz": 0.144}, "H7": {"Vzz_1e21_V_per_m2": 2.71, "asymmetry": 0.03, "isotope": "2H", "quadrupole_coupling_size_MHz": 0.187, "highest_NQR_line_MHz": 0.142}, "H8": {"Vzz_1e21_V_per_m2": 2.73, "asymmetry": 0.02, "isotope": "2H", "quadrupole_coupling_size_MHz": 0.189, "highest_NQR_line_MHz": 0.142}, "H9": {"Vzz_1e21_V_per_m2": 2.79, "asymmetry": 0.04, "isotope": "2H", "quadrupole_coupling_size_MHz": 0.193, "highest_NQR_line_MHz": 0.147}, "H10": {"Vzz_1e21_V_per_m2": 2.8, "asymmetry": 0.04, "isotope": "2H", "quadrupole_coupling_size_MHz": 0.194, "highest_NQR_line_MHz": 0.147}, "H11": {"Vzz_1e21_V_per_m2": 2.82, "asymmetry": 0.03, "isotope": "2H", "quadrupole_coupling_size_MHz": 0.195, "highest_NQR_line_MHz": 0.148}, "H12": {"Vzz_1e21_V_per_m2": 2.79, "asymmetry": 0.04, "isotope": "2H", "quadrupole_coupling_size_MHz": 0.193, "highest_NQR_line_MHz": 0.146}, "H13": {"Vzz_1e21_V_per_m2": 2.82, "asymmetry": 0.04, "isotope": "2H", "quadrupole_coupling_size_MHz": 0.195, "highest_NQR_line_MHz": 0.148}, "H14": {"Vzz_1e21_V_per_m2": 2.83, "asymmetry": 0.04, "isotope": "2H", "quadrupole_coupling_size_MHz": 0.196, "highest_NQR_line_MHz": 0.149}, "H15": {"Vzz_1e21_V_per_m2": 2.77, "asymmetry": 0.04, "isotope": "2H", "quadrupole_coupling_size_MHz": 0.191, "highest_NQR_line_MHz": 0.145}, "H16": {"Vzz_1e21_V_per_m2": 2.81, "asymmetry": 0.04, "isotope": "2H", "quadrupole_coupling_size_MHz": 0.194, "highest_NQR_line_MHz": 0.147}, "H17": {"Vzz_1e21_V_per_m2": 2.78, "asymmetry": 0.21, "isotope": "2H", "quadrupole_coupling_size_MHz": 0.192, "highest_NQR_line_MHz": 0.155}, "H18": {"Vzz_1e21_V_per_m2": 2.78, "asymmetry": 0.02, "isotope": "2H", "quadrupole_coupling_size_MHz": 0.192, "highest_NQR_line_MHz": 0.145}, "H19": {"Vzz_1e21_V_per_m2": 2.79, "asymmetry": 0.04, "isotope": "2H", "quadrupole_coupling_size_MHz": 0.193, "highest_NQR_line_MHz": 0.147}, "O1": {"Vzz_1e21_V_per_m2": -14.9, "asymmetry": 0.08, "isotope": "17O", "quadrupole_coupling_size_MHz": 9.24, "highest_NQR_line_MHz": 2.77}, "O2": {"Vzz_1e21_V_per_m2": -13.2, "asymmetry": 0.52, "isotope": "17O", "quadrupole_coupling_size_MHz": 8.14, "highest_NQR_line_MHz": 2.33}, "N1": {"Vzz_1e21_V_per_m2": -6.69, "asymmetry": 0.26, "Vzz_axis": "at 47° to its shortest bond (to C)", "isotope": "14N", "quadrupole_coupling_size_MHz": 3.31, "highest_NQR_line_MHz": 2.7}, "N2": {"Vzz_1e21_V_per_m2": -7.08, "asymmetry": 0.2, "Vzz_axis": "at 89° to its shortest bond (to C)", "isotope": "14N", "quadrupole_coupling_size_MHz": 3.5, "highest_NQR_line_MHz": 2.8}, "N3": {"Vzz_1e21_V_per_m2": -7.02, "asymmetry": 0.33, "Vzz_axis": "at 84° to the line to its nearest atom, an H", "isotope": "14N", "quadrupole_coupling_size_MHz": 3.47, "highest_NQR_line_MHz": 2.89}}}, "structure": {"cell": {"a": 5.611, "b": 8.481, "c": 12.61, "alpha": 94.95, "beta": 95.28, "gamma": 101.51}, "sites": [["C", "2i", -0.0197, 0.3865, 0.1494], ["C", "2i", 0.0843, 0.729, 0.4253], ["C", "2i", 0.1905, 0.2824, 0.571], ["C", "2i", 0.1615, 0.8961, 0.1054], ["C", "2i", 0.1767, 0.8508, 0.3485], ["C", "2i", 0.2039, 0.5997, 0.2875], ["C", "2i", 0.2344, 0.4688, 0.206], ["C", "2i", 0.2215, 0.7765, 0.537], ["C", "2i", 0.3506, 0.8239, 0.1698], ["C", "2i", 0.3566, 0.3453, 0.258], ["C", "2i", 0.4169, 0.0463, 0.7939], ["C", "2i", 0.4239, 0.6896, 0.0987], ["H", "2i", -0.0003, 0.2937, 0.0873], ["H", "2i", -0.0082, 0.8069, 0.0809], ["H", "2i", 0.1097, 0.5258, 0.8879], ["H", "2i", 0.1342, 0.67, 0.7933], ["H", "2i", 0.1194, 0.9962, 0.1553], ["H", "2i", 0.2228, 0.1657, 0.5391], ["H", "2i", 0.1527, 0.6834, 0.5876], ["H", "2i", 0.2565, 0.374, 0.5188], ["H", "2i", 0.1851, 0.8918, 0.5694], ["H", "2i", 0.2376, 0.942, 0.0349], ["H", "2i", 0.2896, 0.3177, 0.6509], ["H", "2i", 0.2407, 0.283, 0.3126], ["H", "2i", 0.275, 0.0971, 0.7527], ["H", "2i", 0.348, -0.0057, 0.864], ["H", "2i", 0.3861, 0.2563, 0.1954], ["H", "2i", 0.4183, 0.7879, 0.5362], ["H", "2i", 0.4322, 0.4527, 0.0737], ["H", "2i", 0.4605, 0.952, 0.7397], ["H", "2i", 0.4675, 0.5962, 0.6976], ["O", "2i", 0.185, 0.9957, 0.3562], ["O", "2i", 0.4744, 0.2744, 0.9817], ["N", "2i", 0.1212, 0.5737, 0.3768], ["N", "2i", 0.2462, 0.76, 0.2642], ["N", "2i", 0.3866, 0.5386, 0.1264]], "relaxed_in": "r²SCAN+rVV10", "starting_structure": "a measured one from the Crystallography Open Database"}, "ground_state": {"method": "r²SCAN+rVV10", "program": "dft", "energy_above_hull_meV_per_atom": 118, "magnetic_order": "none"}, "notes_on_the_results": {"notes": ["By Löwdin's projections, N1's p orbital along the axis of Vzz holds 1.55 electrons, and the two across it 1.18 each on average; N2's p orbital along the axis of Vzz holds 1.55 electrons, and the two across it 1.20 each on average; N3's p orbital along the axis of Vzz holds 1.59 electrons, and the two across it 1.24 each on average. These counts move charge from anions to cations, so they compare only between sites with like neighbours, and to about 0.03 electron. In our tests such counts followed large changes of a gradient, but not always those of about 10%.", "Where the asymmetry is near 1, Vzz's sign and axis say little.", "The remaining notes are on the crystal's structure and ground state.", "Its volume ends 9% smaller than in the measured structure from which it began. The calculation leaves out thermal and zero-point expansion."]}, "run_times": {"this_property": ["r²SCAN+rVV10 single point with electric field gradients (72 atoms, 80 k-points): 31 s on 16 vCPUs (Intel Xeon).", "r²SCAN+rVV10 single point (72 atoms, 80 k-points): 56 s on 16 vCPUs (Intel Xeon).", "Together these used 23 vCPU-minutes."]}}